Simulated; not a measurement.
{"formula": "Ba2Mn3Sb2O2", "space_group": "I4/mmm", "property": "Mössbauer parameters", "of": {"nucleus": "121Sb"}, "method": {"name": "r²SCAN", "program": "dft", "known_error": "In our tests its isomer shifts missed 16 measured ones by 0.5 mm/s on average, and its quadrupole couplings missed 83 measured ones of various elements, three of them Sb's, by 10% in the median."}, "notes": ["The parameters are for atoms at rest. The coupling is eQVzz, for a tabulated quadrupole moment Q of −543 mb (Stone, IAEA, INDC(NDS)-0833, 2021).", "The hyperfine field rests on the calculated magnetic order, leaves out its orbital and dipolar parts, and isn't given as a value. At Sb in Pd₂MnSb it was 15% too large (Phys. Rev. C 13, OSTI 7362589).", "The isomer shift is against InSb, from the density at the nucleus by a straight line that is fitted to measured shifts. In our tests that line put InSb itself at +0.47 mm/s, and not at zero. How well it ranks similar crystals hasn't been tested.", "Spin–orbit coupling is left out, which can move the gradients at and beside Sb. In our tests it moved some heavy elements' by next to nothing, and Bi's in Bi₂Se₃ by over half.", "The gradients are those of the magnetic state, whose order, uneven filling of the orbitals or slight distortion can give a site a gradient or an asymmetry that the structure's symmetry forbids.", "The remaining notes are on the crystal's structure and ground state.", "r²SCAN can give a metal moments that are too large, or that the real one lacks, and can choose the wrong order.", "r²SCAN's large moments on Mn made several metals' volumes over 5% too large in our tests."], "caution": "The crystal's structure or ground state is in some doubt; see the notes after the results.", "structure": {"cell": {"a": 4.338, "c": 20.978}, "sites": [["Ba", "4e", 0, 0, 0.4176], ["Mn", "2a", 0, 0, 0], ["Mn", "4d", 0, 0.5, 0.25], ["Sb", "4e", 0, 0, 0.1706], ["O", "4c", 0, 0.5, 0]], "relaxed_in": "r²SCAN", "starting_structure": "a calculated one from the Materials Project"}, "values": {"sites": {"Sb": {"isomer_shift_mm_per_s": 1.39, "quadrupole_coupling_mm_per_s": -0.92, "Vzz_1e21_V_per_m2": 2.1, "asymmetry": 0.21, "Vzz_axis": "along c", "contact_hyperfine_field_T": null}}}, "ground_state": {"method": "r²SCAN", "program": "dft", "energy_above_hull_meV_per_atom": 7, "magnetic_order": "antiferromagnetic"}, "notes_on_the_results": {"notes": ["At Sb the calculation gives a contact hyperfine field of size 13.0 T.", "By Löwdin's projections, Sb's valence shell holds 1.60 s and 4.23 p electrons, of which the p orbital along the axis of Vzz holds 1.42 electrons, and the two across it 1.40 each on average. These counts move charge from anions to cations, so they compare only between sites with like neighbours, and to about 0.03 electron. So small an imbalance says little about the gradient. In a few test crystals an s electron was worth about −19 mm/s of shift, and a p electron +1.", "The remaining notes are on the crystal's structure and ground state.", "In its magnetic order, a distortion shifts atoms by up to 0.01 Å, which is averaged out in the structure that is given.", "The ground state's bands, in r²SCAN, touch or overlap only slightly, and that functional can close a real gap."]}, "run_times": {"this_property": ["r²SCAN single point with electric field gradients, 2 runs (18 atoms, spin-polarised): 19 s (252 k-points) and 73 s (484 k-points) on 16 vCPUs (AMD EPYC).", "r²SCAN single point (18 atoms, 252 k-points, spin-polarised): 74 s on 16 vCPUs (AMD EPYC).", "Together these used 44 vCPU-minutes."]}}